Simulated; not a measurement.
{"formula": "Li5NCl2", "space_group": "R-3m", "property": "electronic permittivity and Born charges", "method": {"name": "HSE06 perturbation theory, with the ions held, on the structure from r²SCAN", "program": "dft", "known_error": "In our tests of HSE06 on 19 crystals without moments, the electronic permittivity was typically 2% from the measured one, and at worst 35% too low."}, "notes": ["The indices and the reflectance, at normal incidence, hold well below the gap and above the vibrations, and the polarisability is by Clausius and Mossotti's relation. A single permittivity is a mean over directions, and the single index and the reflectance follow from the mean electronic permittivity. The principal indices are listed lowest first, and the birefringence is their spread.", "Tensors have x along a and y in the plane of a and b, and a Born tensor is that of the atom at its site's listed position, with a row for each direction of the field. An element's sites are numbered in the structure's order.", "The structure's stability wasn't tested in HSE06.", "The remaining notes are on the crystal's structure and ground state.", "The gap in r²SCAN is typically 20 to 30% too narrow, by our tests."], "values": {"electronic_permittivity": 3.31, "refractive_index": 1.82, "principal_refractive_indices": [1.807, 1.826, 1.826], "birefringence": 0.019, "reflectance_below_the_gap": 0.084, "electronic_polarisability_Å3_per_formula_unit": 11.2, "electronic_permittivity_tensor": [[3.33, 0, 0], [0, 3.33, 0], [0, 0, 3.27]], "born_charges_e": [{"site": "Li1", "mean": 1.24, "tensor": [[1.19, 0, 0], [0, 1.19, 0], [0, 0, 1.32]]}, {"site": "Li2", "mean": 0.74, "tensor": [[0.88, 0, 0], [0, 0.88, 0], [0, 0, 0.47]]}, {"site": "Li3", "mean": 1.01, "tensor": [[0.99, 0, 0], [0, 0.99, 0], [0, 0, 1.06]]}, {"site": "N", "mean": -2.27, "tensor": [[-2.58, 0, 0], [0, -2.58, 0], [0, 0, -1.66]]}, {"site": "Cl", "mean": -1.24, "tensor": [[-1.18, 0, 0], [0, -1.18, 0], [0, 0, -1.37]]}]}, "structure": {"cell": {"a": 3.623, "c": 28.568}, "sites": [["Li", "3a", 0, 0, 0], ["Li", "6c", 0, 0, 0.1741], ["Li", "6c", 0, 0, 0.4333], ["N", "3b", 0, 0, 0.5], ["Cl", "6c", 0, 0, 0.2817]], "relaxed_in": "r²SCAN", "starting_structure": "a calculated one from the Materials Project"}, "ground_state": {"method": "r²SCAN", "program": "dft", "energy_above_hull_meV_per_atom": 0, "magnetic_order": "none"}, "run_times": {"this_property": ["HSE06 single point (8 atoms, 49 k-points): 6 s on 16 vCPUs (AMD EPYC).", "HSE06 DFPT permittivity and Born charges with their ground state (8 atoms, 49 k-points, further k-points of its own for the field's response): 18 s on 16 vCPUs (AMD EPYC).", "Together these used 6.4 vCPU-minutes."]}}